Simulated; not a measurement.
{"formula": "Sr3Pt4Sn4", "space_group": "I-43m", "property": "relaxed structure and formation energy", "method": {"name": "r²SCAN", "program": "our DFT code", "known_error": "On alloys and other crystals with few anions or none in our tests, it missed measured formation enthalpies by 0.05 eV per atom and volumes by 1.5% on average. Its competing phases and elements may have used any of our builds. Put on one zero, their energies agreed within 0.13 meV per atom in nine of ten, but about one magnetic run in fifty ended in another state."}, "notes": ["A learned potential took the relaxation's first steps, and DFT finished it. No distortion of lower symmetry was looked for, except any that an order of spins or orbitals brings, so the crystal may be unstable against one.", "The values with spin–orbit coupling rest on a further run, with no atom moved. All the others leave it out. In our tests on six compounds, our DFT code and VASP differed by 0.01 eV per atom on average in the coupling's effect on the formation energy.", "The hull is built from a list of measured and predicted phases of these elements, in the same method. Most of those were relaxed by a learned potential and then loosely by DFT, which in a few left the potential's cell as it was.", "In our tests the cohesive energies of 22 transition metals missed by 0.4 eV per atom on average, and a compound carries its elements' errors in proportion.", "The states at the Fermi level are averaged over about 0.1 eV.", "The formation energy is relative to fcc Sr (ferromagnetic in r²SCAN, unlike the real metal; the moments lower that metal by about 8 meV per Sr atom), fcc Pt and grey Sn.", "Our list of phases has no other structure of this formula, so none was compared.", "r²SCAN puts grey tin, the reference for Sn, about 0.1 eV per atom too far below white tin, the metal (against the real difference in Mehl et al., arXiv:2010.07168). So a metal's formation energy can be about 0.1 eV too high for each Sn atom, as our fit to measured intermetallics also finds, with a wide scatter. That changes its energy above the hull only where elemental Sn is a competing phase."], "values": {"formation_energy_eV_per_atom": -0.814, "energy_above_hull_meV_per_atom": 87, "cohesive_energy_eV_per_atom": 4.55, "band_gap_eV": 0.0, "states_at_fermi_level_per_eV_per_atom": 0.63, "unenhanced_sommerfeld_coefficient_mJ_per_K2_per_mol_of_atoms": 1.48, "density_g_per_cm3": 8.78, "volume_Å3_per_atom": 26.09, "magnetic_order": "none", "formation_energy_with_spin_orbit_eV_per_atom": -0.789, "band_gap_with_spin_orbit_eV": 0.0, "states_at_fermi_level_with_spin_orbit_per_eV_per_atom": 0.54, "dimensions_of_bonding": 3, "is_polar": false, "nearest_neighbours_Å": {"Pt–Sn": 2.57, "Sr–Pt": 3.39}, "neighbours": {"Sr": "8 Pt (4 at 3.39 and 4 at 4.09 Å), 4 Sn at 3.40 Å and 4 Sr at 4.16 Å", "Pt": "4 Sn (1 at 2.57 and 3 at 2.69 Å), 6 Sr (3 at 3.39 and 3 at 4.09 Å) and 3 Pt at 4.10 Å", "Sn": "4 Pt (1 at 2.57 and 3 at 2.69 Å) and 3 Sr at 3.40 Å"}, "shortest_distances_of_other_pairs_Å": {"Sn–Sn": 3.46}, "lowest_mixture_of_other_formulas": [{"formula": "SrPtSn", "space_group": "Pnma", "share_of_atoms": 0.545, "formation_energy_eV_per_atom": -0.934, "structure_is_from": "the Materials Project"}, {"formula": "SrPt2Sn2", "space_group": "P2_1/m", "share_of_atoms": 0.455, "formation_energy_eV_per_atom": -0.862, "structure_is_from": "OQMD"}], "energy_above_that_mixture_meV_per_atom": 87}, "structure": {"cell": {"a": 8.311}, "sites": [["Sr", "6b", 0, 0.5, 0.5], ["Pt", "8c", 0.1746, 0.1746, 0.1746], ["Sn", "8c", 0.3529, 0.3529, 0.3529]], "relaxed_in": "r²SCAN", "before_relaxation": {"source": "a calculated one from the Open Quantum Materials Database", "space_group": "I-43m", "cell": {"a": 8.355}, "sites": [["Sr", "6b", 0, 0.5, 0.5], ["Pt", "8c", 0.1754, 0.1754, 0.1754], ["Sn", "8c", 0.3535, 0.3535, 0.3535]]}}, "notes_on_the_results": {"notes": ["No lower state came from starting with parallel or opposed spins."]}, "run_times": {"relaxation_and_ground_state": ["The learned potential PET-MAD, first guess at the structure, which DFT may not use (11 atoms): 11 s on 4 vCPUs (AMD EPYC).", "Our DFT code, r²SCAN single point, 10 runs: from 7 s (11 atoms, 32 k-points, spin-polarised) to 58 s (11 atoms, 5×5×5 k-mesh, spin-polarised, light settings) on 4 vCPUs, summing to 2.9 min.", "Our DFT code, r²SCAN single point, 3 runs (22 atoms, spin-polarised, light settings): from 18 s (54 k-points) to 31 s (108 k-points) on 16 vCPUs (Intel Xeon), summing to 70 s.", "Our DFT code, r²SCAN relaxation (11 atoms, 5×5×5 k-mesh, 5 steps): 36 s on 4 vCPUs (Intel Xeon).", "Our DFT code, r²SCAN single point with band energies (11 atoms, 6×6×6 k-mesh, bands at 47 k-points): 31 s on 4 vCPUs (Intel Xeon).", "Our DFT code, r²SCAN single point with density of states (11 atoms, 4×4×4 k-mesh, 8×8×8 k-mesh for the density of states): 16 s on 4 vCPUs (Intel Xeon).", "Our DFT code, r²SCAN+SOC single point with density of states (11 atoms, 4×4×4 k-mesh, 8×8×8 k-mesh for the density of states): 37 s on 16 vCPUs (Intel Xeon).", "Together these used 46 vCPU-minutes."]}}